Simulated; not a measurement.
{"formula": "Sr2CeIrO6", "space_group": "P2_1/c", "property": "dielectric response", "method": {"name": "PBEsol+U (U = 2.5 eV on Ir) perturbation theory, at 0 K, in its magnetic order", "program": "dft", "known_error": "In our tests of PBEsol on magnetic insulators, nearly all with a U, the electronic permittivity was typically 17% above the measured one (17 crystals, whose mean errors ran from 5 to 40%), and the static one typically 15% off, mostly too high, and at worst by about 43% (19, many measured at room temperature), but no tested crystal had a moment on a 4d or 5d metal."}, "notes": ["HSE06, or a U, can also open a gap in a crystal that is really a metal, and an insulator's response then doesn't apply to it.", "The indices and the reflectance, at normal incidence, hold well below the gap and above the vibrations, and the polarisability is by Clausius and Mossotti's relation. A single permittivity is a mean over directions, and the single index and the reflectance follow from the mean electronic permittivity. The principal indices are listed lowest first, and the birefringence is their spread.", "Tensors have x along a and y in the plane of a and b, and a Born tensor is that of the atom at its site's listed position, with a row for each direction of the field. An element's sites are numbered in the structure's order.", "The listed frequencies are harmonic, at Γ and transverse, with each degenerate set given once. Stability away from Γ wasn't calculated.", "The remaining notes are on the crystal's structure and ground state.", "r²SCAN leaves the 4f electron of trivalent Ce at the Fermi level, which can make an insulator a metal. A partly filled 4f shell has several states in r²SCAN, and a calculation can end in one that is up to 0.1 eV per atom above the lowest.", "Without a U, r²SCAN can turn an insulating oxide or halide with moments into a metal.", "The magnetic orders were compared without spin–orbit coupling, which is strong on Ir, and can change which is lowest.", "r²SCAN can give a metal moments that are too large, or that the real one lacks, and can choose the wrong order."], "caution": "Some of these results are doubtful; see the notes after them.", "values": {"static_permittivity": 21.7, "electronic_permittivity": 8.95, "ionic_permittivity": 12.8, "refractive_index": 2.99, "principal_refractive_indices": [2.852, 2.929, 3.182], "birefringence": 0.33, "reflectance_below_the_gap": 0.249, "electronic_polarisability_Å3_per_formula_unit": 24.1, "static_permittivity_tensor": [[19.4, 0, 0.2], [0, 21.2, 0], [0.2, 0, 24.6]], "electronic_permittivity_tensor": [[8.16, 0, -0.19], [0, 8.58, 0], [-0.19, 0, 10.1]], "born_charges_e": [{"site": "Sr", "mean": 2.56, "tensor": [[2.53, 0.05, -0.01], [-0.33, 2.63, 0.05], [0, 0.04, 2.53]]}, {"site": "Ce", "mean": 6.19, "tensor": [[6.15, 0.07, 0.74], [0.77, 6.05, 0.11], [-0.46, 0.05, 6.37]]}, {"site": "Ir", "mean": 3.76, "tensor": [[3.05, -1.54, -0.05], [-1.05, 3.69, 0.28], [0.58, 0.3, 4.55]]}, {"site": "O1", "mean": -2.58, "tensor": [[-1.52, -0.12, -0.11], [-0.14, -1.38, -0.03], [-0.08, -0.06, -4.86]]}, {"site": "O2", "mean": -2.38, "tensor": [[-2.65, 1.37, -0.21], [1.29, -2.86, 0.15], [-0.01, 0.12, -1.64]]}, {"site": "O3", "mean": -2.57, "tensor": [[-2.96, -1.85, -0.01], [-1.82, -3.26, 0.1], [0.03, 0.24, -1.49]]}], "infrared_active_frequencies_cm-1": [71, 84, 97, 111, 114, 118, 123, 136, 136, 179, 202, 208, 211, 213, 221, 260, 271, 281, 289, 312, 318, 321, 331, 345, 356, 366, 397, 520, 523, 530, 531, 534, 536], "permittivity_that_each_adds": [0.07, 0.07, 0.02, 0.42, 0.26, 0.07, 1.4, 1.27, 1.27, 0.07, 0.66, 0.62, 0.62, 0.34, 0.0, 0.06, 0.06, 0.47, 0.13, 0.4, 0.3, 0.11, 0.33, 0.16, 0.27, 0.03, 0.0, 0.47, 0.72, 0.87, 0.1, 0.32, 0.8], "other_optical_frequencies_cm-1": [89, 105, 119, 123, 130, 138, 149, 158, 167, 211, 242, 250, 271, 305, 330, 338, 347, 373, 567, 602, 627, 654, 682, 708], "highest_polar_longitudinal_frequency_cm-1": 638}, "structure": {"cell": {"a": 5.841, "b": 5.877, "c": 10.042, "beta": 124.99}, "sites": [["Sr", "4e", 0.2628, 0.0368, 0.7516], ["Ce", "2a", 0, 0, 0], ["Ir", "2d", 0.5, 0, 0.5], ["O", "4e", 0.1887, 0.0178, 0.266], ["O", "4e", 0.2668, 0.7066, 0.0411], ["O", "4e", 0.3438, 0.2293, 0.0418]], "relaxed_in": "r²SCAN", "starting_structure": "a measured one from the Crystallography Open Database"}, "ground_state": {"method": "r²SCAN", "program": "dft", "energy_above_hull_meV_per_atom": 15, "magnetic_order": "ferromagnetic", "kind_of_order_is_decided_in_this_method": false}, "notes_on_the_results": {"notes": ["In r²SCAN the gap is under 0.3 eV, so the crystal was relaxed again in PBEsol+U, with a U of 2.5 eV on Ir. These results are for that crystal, and the structure that is given is the one from which it began. The new cell is 1.6% smaller, and its gap on the k-mesh is 0.31 eV.", "The least direct gap is only 0.37 eV in PBEsol+U, whose gaps are usually too narrow, so the electronic permittivity and the figures that grow with it may be too large. In our tests r²SCAN's ε∞ was 7% above measurement in GaAs, but 29% in Cu₂O, whose band edge has d states.", "Of the 12.8 that the ions add to the mean permittivity, 1.40 comes from the vibration at 123 cm⁻¹ (kinetic energy 65% Sr and 22% Ir), 1.27 from that at 136 cm⁻¹ (63% Sr and 24% Ir) and 1.27 from that at 136 cm⁻¹ (66% Sr and 21% Ir). The lowest vibration that adds 0.1 or more is at 111 cm⁻¹ (51% Sr, 37% Ir and 12% O), and adds 0.42. The polar vibrations' mean frequency, weighted by what each adds and taken over inverse squares, is 180 cm⁻¹.", "The lowest optical vibration's kinetic energy is 40% Sr, 25% Ce, 24% Ir and 12% O, and the highest one's 100% O.", "The crystal has no gap in r²SCAN, and a separate run found one of 1.27 eV in HSE06. That gap is without spin–orbit coupling, which could narrow or close it.", "With so narrow a gap the electronic permittivity can be far off.", "The structure's symmetry forbids piezoelectricity.", "The remaining notes are on the crystal's structure and ground state.", "The magnetic order is undecided, since the lowest states are too close to rank with confidence."]}, "run_times": {"this_property": ["r²SCAN+U single point (20 atoms, 36 k-points, spin-polarised): 71 s on 4 vCPUs (Intel Xeon).", "r²SCAN+U single point (20 atoms, 300 k-points, spin-polarised): 47 s on 16 vCPUs (AMD EPYC).", "r²SCAN+U relaxation (20 atoms, 150 k-points, spin-polarised, 5 steps): 3.7 min on 16 vCPUs (Intel Xeon).", "PBEsol+U single point, 10 runs (20 atoms, spin-polarised): from 20 s (24 k-points, light settings) to 73 s (36 k-points) on 4 vCPUs (Intel Xeon), summing to 6.8 min.", "PBEsol+U single point, 2 runs (20 atoms, spin-polarised): 25 s (150 k-points) and 34 s (192 k-points) on 16 vCPUs (Intel Xeon).", "PBEsol+U search for the lowest filling of the orbitals, 2 runs (20 atoms, 8 k-points, spin-polarised, light settings): 14 s to 2.1 min each on 4 vCPUs (Intel Xeon).", "PBEsol+U relaxation (20 atoms, 72 k-points, spin-polarised, 9 steps): 2.3 min on 16 vCPUs (Intel Xeon).", "PBEsol+U single point with band energies, 3 runs (20 atoms, 150 k-points, spin-polarised): from 18 s (bands at 55 k-points) to 97 s (bands at 163 k-points) on 16 vCPUs, summing to 2.8 min.", "PBEsol+U DFPT Γ-point phonons, permittivity and Born charges with their ground state (20 atoms, 150 k-points, 600-point k-mesh for the field's response in a reduced basis, spin-polarised): 48 min on 32 vCPUs (Intel Xeon).", "Together these used 29 vCPU-hours."]}}